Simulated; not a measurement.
{"formula": "Sr3LaFe2O8", "space_group": "Amm2", "property": "magnetic ordering temperature, exchange couplings and magnons", "method": {"name": "r²SCAN+U (U = 2.5 eV on Fe) fit to collinear orders' energies, with a classical Monte Carlo", "program": "The DFT code and UppASD 6.0.2", "known_error": "On oxides and fluorides with a U it was mostly too low, and came within a quarter of the measured ordering temperature for 7 of 9 in our first test but only 1 of 11 in a second, where it gave 0.1 to 2 times the measured one, and it was far too high for a ferromagnetic iodide."}, "notes": ["These values belong to the calculated collinear order, which may well not be the real one, and another order would have others.", "The couplings are from the energies of collinear orders, with the relaxed crystal held. 20 runs were made, in cells of up to 28 atoms. The k-meshes have 60 to 120 points.", "The Curie–Weiss temperature is much rougher than an ordering temperature, and can have the wrong sign where couplings compete.", "With the same couplings, quantum spins S would have mean-field and Curie–Weiss temperatures (S + 1)/S times as large as these classical ones.", "With a U the couplings and magnons may still be too strong. Classical spins order too low, which can hide that in the temperature.", "An element's sites are numbered as they come in the structure.", "The remaining notes are on the crystal's structure and ground state.", "In our tests on oxides, the gap in r²SCAN with a U missed measured ones by 0.5 eV on average, and was about as often too wide as too narrow.", "r²SCAN+U can choose the wrong magnetic order, or give one to a crystal that really has none."], "caution": "Some of these results are doubtful; see the notes after them.", "structure": {"cell": {"a": 5.427, "b": 5.42, "c": 12.744}, "sites": [["Sr", "2a", 0, 0, 0], ["Sr", "2a", 0, 0, 0.2885], ["Sr", "2b", 0.5, 0, 0.4994], ["La", "2b", 0.5, 0, 0.7872], ["Fe", "2a", 0, 0, 0.6397], ["Fe", "2b", 0.5, 0, 0.145], ["O", "2a", 0, 0, 0.4856], ["O", "2a", 0, 0, 0.8031], ["O", "2b", 0.5, 0, 0.3087], ["O", "2b", 0.5, 0, 0.9682], ["O", "8f", 0.257, 0.247, 0.1451]], "relaxed_in": "r²SCAN+U (U = 2.5 eV on Fe)", "starting_structure": "a guess, made by putting other elements into another crystal's structure, and relaxing or resizing it with learned potentials"}, "values": {"neel_temperature_K": null}, "ground_state": {"method": "r²SCAN+U", "program": "dft", "energy_above_hull_meV_per_atom": 7, "magnetic_order": "antiferromagnetic"}, "notes_on_the_results": {"notes": ["The fit is too poor for any of the figures below to be given as a value. Such a misfit comes from couplings of more than two spins, from orbitals that are filled differently in different orders, or from longer couplings than could be fitted.", "They are fitted to E = −Σ J e·e over pairs of unit vectors, so a positive J favours parallel spins. There are 7 couplings, out to 6.9 Å, which take in those of longer bonds. Of the couplings, 4 are too small to tell from none, and taken as none. The fit has no separate term for one bond within that reach, at 6.92 Å, so its coupling is either missing or taken in by others. The fit misses the energies by 12 meV per spin, where those energies span 170 meV per spin. The spins are Fe1 4.7 and Fe2 4.3 μB, by the orders' net moments.", "The chief couplings in meV, each with the first atom's number of such neighbours: Fe1–Fe2 +38.8 (4 at 3.84 Å); Fe2–Fe2 −27.2 (2 at 5.42 Å); Fe1–Fe1 −44.5 (2 at 5.43 Å).", "All of one atom's couplings add up to: Fe1 +66.1, Fe2 +101 meV.", "Cooled in UppASD, the model ends in a spiral or canted state, 0.73 meV per spin below this order. That gain is 1.7% of the cooled state's energy. In that state the Fe1–Fe2 pairs at 3.84 Å that are parallel in this order have a mean cosine of +0.87, and the Fe1–Fe1 pairs at 5.43 Å that are parallel in this order have a mean cosine of +0.52. The gain is under twice what the fit misses its own energies by, so it doesn't show which state is really lower.", "In a classical Monte Carlo (UppASD) the cooled state orders at 26 K, against 344 K in mean field. That state isn't the collinear order that was calculated. In one direction its order has next to no stiffness, since its layers or chains are hardly coupled or since couplings cancel, and a lone layer or chain of such spins never quite orders. So the Monte Carlo's figure is only an estimate: the temperature at which the order spreads across the finite sample that was simulated, or across one of its layers. Whether and where the real crystal orders would depend on its anisotropy and on quantum fluctuations, which are left out. The Curie–Weiss temperature is +314 K for these classical spins."]}, "run_times": {"this_property": ["r²SCAN+U single point, 18 runs (28 atoms, spin-polarised): from 14 s to 37 s (both of those: 60 k-points) on 16 vCPUs (AMD EPYC), summing to 7.9 min.", "r²SCAN+U single point, 2 runs (14 atoms, 120 k-points, spin-polarised): 28 to 29 s each on 4 vCPUs (AMD EPYC).", "UppASD, classical Heisenberg Monte Carlo temperature scan with the model's ground state (4 spins and 12 couplings per cell, supercells of some thousands of spins): 85 s on 16 vCPUs (AMD EPYC).", "Together these used 2.6 vCPU-hours."]}}